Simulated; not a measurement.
{"formula": "K2Mg2AsP", "space_group": "P4mm", "property": "point defect", "of": {"defect": "Pr on K's site", "site": ["K", "1b", 0.5, 0.5, 0.2791]}, "method": {"name": "r²SCAN+rVV10 supercell at one k-point, searched from several starting structures in PBEsol, corrected for its size, and set against HSE06's band edges, with the 4f electrons of Pr held in the core, as many as Pr³⁺ has", "program": "VASP 6.6.1, with our DFT code for the band edges and the permittivity, and pydefect 0.10.1 for the correction", "known_error": "This sort of defect wasn't checked systematically, but donors' levels deeper than 0.1 eV were 0.4 eV from measured ones on average, and anion vacancies' 0.6 eV; any level at which the 4f shell of Pr gains or loses an electron is missing, and so is any charge that needs one; formation energies were 0.5 eV off for Schottky and Frenkel pairs, nearly all in halides, and a like calculation of neutral oxygen vacancies was 0.8 eV off."}, "notes": ["Charges from +2 to −4 were calculated, in a supercell of 48 atoms whose images lie 11.8 Å apart. There, at one mean-value k-point, away from Γ, VASP relaxed 30 defect structures with PBEsol, and then, with r²SCAN+rVV10, the best at each charge that the defect held. A relaxation stops, often at its first step in the second functional, once it is predicted to gain under 4 meV more in the first or 8 meV in the second, and that gain is counted. One that runs out of steps may have up to 50 meV left. The size correction (after Kumagai and Oba) uses a static permittivity of 8.2 to 11.2 by axis. Of two sites it is on the one that is lowest at a charge of +2, by 0.13 eV in PBEsol. Its other charges were started only there, and on another site its levels may differ.", "The 4f electrons of Pr are held in the core, so any band edge, level or trapping that they would bring is left out.", "Each charge's spin was chosen at a k-point that splits degenerate levels, and in PBEsol unless another came close there, so a higher one may be the true one. Only the nearest neighbours are listed, so longer bonds may be left out.", "The remaining notes are on the crystal's structure and ground state.", "The gap in r²SCAN+rVV10 is typically 20 to 30% too narrow, by our tests."], "caution": "Some of these results are doubtful; see the notes after them.", "values": {"host_band_gap_eV": 2.27, "stable_charges": [2, 1, 0], "transition_levels": [{"charges": "+2/+1", "above_valence_band_eV": 1.44, "below_conduction_band_eV": 0.83}, {"charges": "+1/0", "above_valence_band_eV": 2.04, "below_conduction_band_eV": 0.23}], "formation_energy_with_fermi_level_at_valence_band_top_eV": {"+2": -0.97, "+1": 0.48, "0": 2.52, "-1": 5.13}, "formation_energy_with_fermi_level_in_mid_gap_eV": 1.3, "growth_for_these_energies": {"favours_the_defect": "most", "chemical_potentials_from_elements_at_0_K_eV": {"Pr": -1.09, "K": 0.0}, "in_equilibrium_with": ["elemental Mg", "solid KMgP from the Materials Project", "solid PrP from the Materials Project"]}, "unpaired_electrons_outside_4f_shells": {"+2": 0, "+1": 1, "0": 2}, "capture_of_a_carrier": {"charge_before": 1, "captures": "hole", "zero_phonon_line_eV": 1.44, "relaxation_energy_eV": 0.31, "mean_phonon_energy_meV": 24, "huang_rhys_factor": 12.6, "classical_barrier_to_nonradiative_capture_eV": 1.05, "emission_peak_if_radiative_eV": 1.14, "emission_width_at_300_K_eV": 0.31}}, "structure": {"cell": {"a": 4.481, "c": 7.607}, "sites": [["K", "1a", 0, 0, 0], ["K", "1b", 0.5, 0.5, 0.2791], ["Mg", "2c", 0.5, 0, 0.645], ["As", "1a", 0, 0, 0.4495], ["P", "1b", 0.5, 0.5, 0.8278]], "relaxed_in": "r²SCAN+rVV10", "starting_structure": "a calculated one from the Open Quantum Materials Database"}, "ground_state": {"method": "r²SCAN+rVV10", "program": "our DFT code", "energy_above_hull_meV_per_atom": 2, "magnetic_order": "none"}, "notes_on_the_results": {"notes": ["Aligned by the mean electrostatic potential, HSE06's valence-band top lies 0.25 eV below r²SCAN+rVV10's, and its conduction-band bottom level with r²SCAN+rVV10's, whose gap is 2.03 eV with the supercell's settings. Unless it is said below, a deep level stays put while those edges move, so its depth changes by that edge's shift.", "No negative state was found to be stable in the gap (though the crossing (0/−1) lies only 0.35 eV inside the conduction band).", "At a charge of +2, it has 4 As at 3.14 Å, 4 Mg at 3.38 Å and 2 P at 3.58 to 3.73 Å, where K had 4 As at 3.42 Å, 2 P at 3.43 to 4.17 Å, 4 Mg at 3.57 Å and 4 K at 3.81 Å (of which 4 K are now 4.08 Å away), and lies 0.4 Å off the site. At a charge of +1, with one unpaired electron and 71% of the atoms' spin on one Pr, it has 4 As at 3.17 to 3.25 Å, 4 Mg at 3.34 Å and 2 P at 3.68 to 3.74 Å, where K had 4 As at 3.42 Å, 2 P at 3.43 to 4.17 Å, 4 Mg at 3.57 Å and 4 K at 3.81 Å (of which 4 K are now 4.06 Å away), and lies 0.4 Å off the site. At a charge of 0, with two unpaired electrons and 67% of the atoms' spin on one Pr, it has 4 As at 3.25 Å, 4 Mg at 3.28 Å, 2 P at 3.63 to 3.91 Å and 2 K at 4.01 Å, where K had 4 As at 3.42 Å, 2 P at 3.43 to 4.17 Å, 4 Mg at 3.57 Å and 4 K at 3.81 Å (of which 2 K are now 4.02 Å away), and lies 0.5 Å off the site.", "These energies put the crystal 2 meV per atom above its competing phases of other formulas, which is within the functional's error, so it is taken as level with them, which narrows the chemical potentials' range or fixes them.", "At a charge of +1 the defect can capture a hole from the valence-band top, which frees 1.44 eV. The atoms then move, by 2.2 amu^½ Å in mass-weighted distance, and give 0.31 eV to phonons, so the emission peaks at 1.14 eV. Of that relaxation, 0.16 eV is the correction for the cell's size, mostly for the ions' polarisation beyond it. The motion and its forces are only those within the cell. By the forces that set off that motion, the phonons' mean energy is 24 meV, and so the Huang–Rhys factor is 13. That makes the band 0.20 eV wide at half its height in the cold, and 0.31 eV at 300 K. The two states' parabolas cross 1.0 eV up, which is the classical barrier to capture without light. Any error in HSE06's gap passes into these energies. Stiff modes rule the phonons' mean energy, so the Huang–Rhys factor is a lower bound. This isn't the light of a transition within Pr's own d or f shells, which wasn't calculated. In our tests in GaN, this method's emission peaks were 0.15 to 0.9 eV too low.", "With the Fermi level at the valence-band top, the formation energy is 8.87 eV at a charge of −2. By these runs that charge is never stable, and in a larger cell the defect may not keep it.", "With the Fermi level less than 0.48 eV above the valence-band top its energy is below zero, so it would form until it had pushed the Fermi level back."]}, "run_times": {"this_property": ["Our DFT code, r²SCAN single point, 2 runs (6 atoms): 7 s (75 k-points) and 12 s (294 k-points) on 4 vCPUs (Intel Xeon).", "Our DFT code, r²SCAN single point with band energies, 3 runs (6 atoms): from 5 s (128 k-points, bands at 4 k-points) to 18 s (75 k-points, bands at 64 k-points) on 4 vCPUs, summing to 29 s.", "Our DFT code, HSE06 single point with band energies (6 atoms, 75 k-points, bands at 2 k-points): 14 s on 16 vCPUs (AMD EPYC).", "Our DFT code, r²SCAN DFPT Γ-point phonons, permittivity and Born charges with their ground state (6 atoms, 100 k-points, further k-points of its own for the field's response): 39 s on 4 vCPUs (AMD EPYC).", "pydefect, finite-size charge corrections, 30 runs: 2 to 3 s each on 4 vCPUs (AMD EPYC), summing to 71 s.", "Its runs, timed or not, include those on the perfect crystal, and any on an element, but not those behind its hull of competing phases."]}}